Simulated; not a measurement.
{"formula": "BaZrGe3O9", "space_group": "P-6c2", "property": "surface energy and band edges", "of": {"face": "(1 0 -1 0)", "terminations": ["2 O, with Zr at 0.15 Å beneath it as cut", "2 O, with Ba at 0.59 Å beneath it as cut"]}, "method": {"name": "r²SCAN on a slab", "program": "dft"}, "notes": ["The cut breaks 5.5 Ba–O (2.81 Å) and 5.5 Zr–O (2.09 Å) bonds per nm², for the two new faces together.", "The slab's two sides differ, so its energy and stress are their means, and any pair of numbers is in the order of the terminations.", "The slab is bare and stoichiometric. A learned potential (PET-OMat) chose its cut.", "The remaining notes are on the crystal's structure and ground state.", "The gap in r²SCAN is typically 20 to 30% too narrow, by our tests."], "caution": "Some of these results are doubtful; see the notes after them.", "values": {"mean_surface_energy_J_per_m2": null, "ionisation_energy_eV": null, "electron_affinity_eV": null}, "structure": {"cell": {"a": 6.947, "c": 10.492}, "sites": [["Ba", "2a", 0, 0, 0], ["Zr", "2c", "1/3", "2/3", 0], ["Ge", "6k", 0.4386, 0.0428, 0.25], ["O", "6k", 0.4021, 0.2772, 0.25], ["O", "12l", 0.0979, 0.4059, 0.1118]], "relaxed_in": "r²SCAN", "starting_structure": "a calculated one from the Open Quantum Materials Database", "slab": {"atoms": 84, "thickness_A": 18.0, "surface_cell": {"a": 6.95, "b": 10.49, "gamma": 90.0}}}, "ground_state": {"method": "r²SCAN", "program": "dft", "energy_above_hull_meV_per_atom": 12, "magnetic_order": "none"}, "notes_on_the_results": {"notes": ["As cut, the slab has an electric field inside, from a polar cut or from charge that passes between its sides, and it wasn't relaxed. Another termination of this face needn't have one. Such a field tilts a slab's levels, and makes its energy depend on its thickness. So its figures are unreliable, and none is given as a value."], "on_the_method": {"known_error": "None applies, since it gives no value."}}, "run_times": {"this_property": ["The learned potential PET-OMat, first guess at the structure, which DFT may not use (28 atoms): 8 s on 4 vCPUs (Intel Xeon).", "The learned potential PET-OMat, screening and relaxations of candidate slabs, 5 runs: from 3.2 min (at most 128 atoms, 1 face) to 9.9 min (at most 128 atoms, 9 faces) on 16 vCPUs, summing to 30 min.", "r²SCAN single point, 18 runs: from 12 s (56 atoms, 2 k-points, cell with vacuum) to 8.8 min (140 atoms, 32 k-points, cell with vacuum) on 16 vCPUs, summing to 42 min.", "r²SCAN single point, 2 runs (28 atoms): 32 s (24 k-points) and 40 s (30 k-points) on 4 vCPUs (Intel Xeon).", "r²SCAN single point, 4 runs: from 37 s (28 atoms, 28 k-points) to 3.0 min (56 atoms, 15 k-points, cell with vacuum) on 4 vCPUs (Intel Xeon), summing to 6.8 min.", "r²SCAN relaxation in a fixed cell (56 atoms, 6 k-points, cell with vacuum, 18 steps): 9.6 min on 4 vCPUs (AMD EPYC).", "r²SCAN relaxation in a fixed cell, 6 runs (cell with vacuum): from 42 s (56 atoms, 6 k-points, 8 steps) to 3.3 min (84 atoms, 12 k-points, 12 steps) on 16 vCPUs (AMD EPYC), summing to 12 min.", "r²SCAN single point with band energies, 3 runs (cell with vacuum): from 89 s (84 atoms, 6 k-points, bands at 17 k-points) to 5.7 min (84 atoms, 48 k-points, bands at 14 k-points) on 16 vCPUs (AMD EPYC), summing to 11 min.", "r²SCAN single point with band energies (28 atoms, 18 k-points, bands at 1 k-point): 20 s on 4 vCPUs (Intel Xeon).", "HSE06 single point with band energies (28 atoms, 18 k-points, bands at 1 k-point): 28 s on 16 vCPUs (AMD EPYC).", "HSE06 single point (56 atoms, 2 k-points, cell with vacuum): 56 s on 16 vCPUs (AMD EPYC).", "Together these used 27 vCPU-hours.", "These runs were for 6 cuts of its faces together."]}}